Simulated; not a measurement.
{"material": "Pt₂Si on c-BN(110)", "family": "contacts to nitride semiconductors", "design": {"semiconductor": "c-BN", "face": "(110)", "contact": "Pt2Si"}, "name": "Pt₂Si on c-BN(110)", "semiconductor": "c-BN", "semiconductor_face": "(110)", "contact": "Pt2Si", "contact_structure": "ThH₂ type", "contact_space_group": "I4/mmm", "spin": "none, so any magnetic order is left out", "terminating_element": null, "segregated_element": null, "method": "Periodic cells of alternating semiconductor and contact, each with two interfaces and its own orientation of the contact, which takes the strain. The learned potential PET-MAD chose each cell's endings and arrangement. Our DFT code then relaxed all but the semiconductor's middle in r²SCAN (PAW, 480 eV). A barrier joins r²SCAN's Fermi level to the bulk's HSE06 band edges through the electrostatic potential in that middle, with spin–orbit coupling in the valence edge. It and the interface energy are means of the cell's two interfaces. The interface energy is against the bulk semiconductor and the strained contact, whose strain energy is the learned potential's, at the chemical potentials given, which are in the middle of any range that is left free, and against the pure element for any added atoms. That with no reservoir has each cell at the potentials that favour it least, of those that the two crystals allow. A relaxation has settled once its forces are under 0.12 eV/Å and the next step promises under 0.03 eV, or once they are under 0.35 eV/Å and two steps have gained under 0.03 eV.", "check_against_measurements": {"summary": "This method failed its comparison with measurements on such contacts. Against published electron barriers of 13 contacts on GaN and AlN, it was 1.16 eV off (root mean square), though studies of n-type and p-type layers differ by more than that among themselves. Within one study, the difference between two contacts was 1.00 eV off, which is worse than the 0.42 eV of predicting none. AlGaN₂, BN, most compounds and interface energies are unchecked. That comparison came before the search was made to favour stoichiometric faces, and a rerun of most of its cases was still worse than predicting none. The calculated gaps of GaN and AlN are 3.15 and 5.61 eV, against a measured 3.43 (Liu et al., MRS Proceedings) and 6.02 (Physical Review B 82, 075208, 2010). So these values are this method's, and aren't known to be a real contact's.", "properties": {}}, "notes": ["every interface is clean and at 0 K; the search lets the outer 3 to 4 Å of each crystal mix, which for a reactive metal can take up most or all of the contact, as that may be only 11 Å thick", "the search is short and can miss the lowest arrangement, and the barriers have no image lowering or band bending", "the k-mesh is shifted to leave out the zone's centre, so states at a band's very edge aren't sampled; a negative barrier means that the Fermi level lies in the band, and its size is rough", "VASP supplied the band edges' small steps from the k-mesh to the true extrema, and the spin–orbit shift", "in choosing the cells, any more or less N than a stoichiometric face has was priced at whichever end of the semiconductor's range of chemical potentials favours it least"], "caution": "Some of these results are doubtful; see the notes after them.", "electron_barrier_eV": 3.17, "hole_barrier_eV": 2.61, "hse06_band_gap_eV": 5.78, "interface_energy_J_per_m2": 3.75, "interface_energy_with_no_reservoir_J_per_m2": 3.75, "values_are": "means over the cells", "cells_without_a_result": 0, "barrier_standard_error_eV": 0.19, "barrier_standard_error_is": "from the 0.27 eV by which such a contact's cells usually scatter", "chemical_potentials_against_the_elements_eV": {"B": -1.32, "N": -1.32, "Pt": -0.58, "Si": -1.16}, "cells": [{"contact_face": "(101)", "contact_strains_percent": [1.1, -2.8], "area_angstrom2": 55.4, "formula": "B90N90Pt32Si16", "electron_barrier_eV": 3.14, "hole_barrier_eV": 2.64, "interface_energy_J_per_m2": 3.84, "rough_electron_barriers_at_the_semiconductors_upper_and_lower_faces_from_the_field_in_its_middle_eV": [3.2, 3.08], "k_mesh": [4, 4, 1], "largest_force_eV_per_angstrom": 0.3, "relaxation_settled": true, "thickest_mixed_layer_angstrom": 0.0, "contact_atoms": 48, "contact_atoms_over_3.6_angstrom_from_the_semiconductors": 31, "structure_from_the_learned_potential": {"lattice_angstrom": [[0.0, 7.227, 0.0], [-7.665, 0.0, 0.0], [-3.827, 2.081, 33.303]], "species": ["Pt", "Pt", "Pt", "Pt", "Si", "Si", "Si", "Si", "Pt", "Pt", "Pt", "Pt", "N", "N", "B", "B", "N", "N", "B", "N", "B", "N", "B", "B", "N", "B", "B", "N", "N", "B", "N", "B", "N", "B", "B", "N", "N", "N", "B", "B", "N", "N", "B", "B", "N", "N", "B", "B", "B", "B", "B", "N", "N", "B", "N", "N", "B", "N", "B", "N", "B", "B", "B", "B", "N", "N", "N", "B", "B", "N", "N", "N", "N", "N", "N", "N", "N", "N", "B", "B", "B", "B", "B", "B", "N", "N", "N", "N", "N", "N", "B", "B", "B", "B", "B", "B", "N", "N", "N", "N", "N", "N", "B", "B", "B", "B", "B", "B", "N", "N", "N", "N", "N", "N", "B", "B", "B", "B", "B", "B", "N", "N", "N", "N", "N", "N", "B", "B", "B", "B", "B", "B", "N", "N", "N", "N", "N", "N", "B", "B", "B", "B", "B", "B", "N", "B", "N", "N", "N", "B", "N", "N", "B", "B", "B", "B", "B", "N", "N", "B", "N", "N", "N", "B", "B", "B", "N", "B", "B", "B", "B", "N", "N", "N", "B", "N", "N", "B", "N", "B", "B", "B", "N", "N", "B", "B", "N", "N", "B", "B", "N", "N", "Pt", "Pt", "Pt", "Pt", "Si", "Si", "Si", "Si", "Pt", "Pt", "Pt", "Pt", "Pt", "Pt", "Pt", "Pt", "Si", "Si", "Si", "Si", "Pt", "Pt", "Pt", "Pt", "Pt", "Pt", "Pt", "Pt", "Si", "Si", "Si", "Si", "Pt", "Pt", "Pt", "Pt"], "cartesian_positions_angstrom": [[-2.894, 5.091, -13.05], [-4.796, 1.472, -13.051], [-1.0, 1.555, -13.061], [-6.683, 5.164, -13.059], [-0.989, 6.374, -12.313], [-6.693, 2.759, -12.309], [-2.9, 2.751, -12.178], [-4.791, 6.366, -12.162], [-0.951, 4.1, -11.344], [-6.737, 0.485, -11.338], [-2.939, 0.433, -11.294], [-4.749, 4.044, -11.29], [-2.586, 6.274, -9.604], [-5.079, 2.656, -9.602], [-1.255, 5.478, -9.585], [-6.405, 1.861, -9.58], [-7.614, 6.298, -9.569], [-0.044, 2.678, -9.556], [-3.787, 1.846, -9.484], [-2.541, 2.639, -9.473], [-3.874, 5.465, -9.477], [-5.121, 6.252, -9.47], [-6.376, 5.564, -9.319], [-1.288, 1.957, -9.316], [-1.282, 4.514, -8.32], [-2.562, -0.033, -8.314], [-5.099, 3.583, -8.317], [-1.274, 0.858, -8.319], [-6.387, 0.899, -8.317], [-7.65, -0.003, -8.303], [-6.397, 4.466, -8.318], [-2.554, 3.609, -8.281], [-3.831, 0.862, -8.296], [-0.017, 3.61, -8.3], [-5.111, 0.004, -8.288], [-3.83, 4.476, -8.3], [-2.558, 6.312, -7.03], [-5.108, 2.701, -7.029], [-1.284, 5.414, -7.018], [-6.386, 1.808, -7.018], [-7.666, 6.313, -7.019], [-0.005, 2.705, -7.017], [-3.834, 1.797, -7.001], [-3.832, 5.413, -7.005], [-5.111, 6.32, -7.0], [-2.558, 2.69, -6.997], [-6.383, 5.418, -6.989], [-1.277, 1.806, -6.986], [-5.108, 3.612, -5.747], [-2.553, -0.011, -5.748], [0.0, 3.61, -5.74], [-6.387, 0.899, -5.745], [-6.388, 4.512, -5.737], [-5.11, -0.003, -5.732], [-3.829, 0.892, -5.736], [-1.276, 4.51, -5.744], [-7.659, -0.005, -5.741], [-3.832, 4.508, -5.744], [-2.553, 3.61, -5.739], [-1.277, 0.894, -5.74], [-6.39, 5.424, -4.456], [-6.385, 1.808, -4.467], [-3.831, 1.808, -4.462], [-1.282, 5.416, -4.466], [-5.109, 2.708, -4.476], [-0.001, 2.704, -4.47], [-2.556, 6.322, -4.472], [-3.83, 5.417, -4.467], [-1.279, 1.809, -4.461], [-0.009, 6.32, -4.469], [-2.555, 2.708, -4.468], [-5.108, 6.321, -4.466], [-1.278, 4.517, -3.194], [-1.278, 0.903, -3.194], [-6.387, 4.517, -3.194], [-6.387, 0.903, -3.194], [-3.832, 4.517, -3.194], [-3.832, 0.903, -3.194], [0.0, 0.0, -3.194], [0.0, 3.613, -3.194], [-5.11, 0.0, -3.194], [-5.11, 3.613, -3.194], [-2.555, 0.0, -3.194], [-2.555, 3.613, -3.194], [0.0, 6.323, -1.916], [0.0, 2.71, -1.916], [-5.11, 6.323, -1.916], [-5.11, 2.71, -1.916], [-2.555, 6.323, -1.916], [-2.555, 2.71, -1.916], [-6.387, 1.807, -1.916], [-6.387, 5.42, -1.916], [-3.832, 1.807, -1.916], [-3.832, 5.42, -1.916], [-1.278, 1.807, -1.916], [-1.278, 5.42, -1.916], [-6.387, 0.903, -0.639], [-6.387, 4.517, -0.639], [-3.832, 0.903, -0.639], [-3.832, 4.517, -0.639], [-1.278, 0.903, -0.639], [-1.278, 4.517, -0.639], [-5.11, 3.613, -0.639], [-5.11, 7.227, -0.639], [-2.555, 3.613, -0.639], [-2.555, 7.227, -0.639], [0.0, 3.613, -0.639], [0.0, 7.227, -0.639], [-5.11, 2.71, 0.639], [-5.11, 6.323, 0.639], [-2.555, 2.71, 0.639], [-2.555, 6.323, 0.639], [-7.665, 2.71, 0.639], [-7.665, 6.323, 0.639], [-3.832, 5.42, 0.639], [-3.832, 1.807, 0.639], [-1.278, 5.42, 0.639], [-1.278, 1.807, 0.639], [-6.387, 5.42, 0.639], [-6.387, 1.807, 0.639], [-3.832, 4.517, 1.916], [-3.832, 0.903, 1.916], [-1.278, 4.517, 1.916], [-1.278, 0.903, 1.916], [-6.387, 4.517, 1.916], [-6.387, 0.903, 1.916], [-2.555, 0.0, 1.916], [-2.555, 3.613, 1.916], [0.0, 0.0, 1.916], [0.0, 3.613, 1.916], [-5.11, 0.0, 1.916], [-5.11, 3.613, 1.916], [-2.555, 6.323, 3.194], [-2.555, 2.71, 3.194], [0.0, 6.323, 3.194], [0.0, 2.71, 3.194], [-5.11, 6.323, 3.194], [-5.11, 2.71, 3.194], [-1.278, 1.807, 3.194], [-1.278, 5.42, 3.194], [-6.387, 1.807, 3.194], [-6.387, 5.42, 3.194], [-3.832, 1.807, 3.194], [-3.832, 5.42, 3.194], [-6.392, 0.904, 4.471], [-2.558, 3.62, 4.463], [-3.842, 4.512, 4.472], [-1.282, 0.896, 4.474], [-6.39, 4.512, 4.472], [-7.669, 3.616, 4.466], [-3.833, 0.897, 4.472], [-1.279, 4.519, 4.476], [-7.663, -0.001, 4.464], [-5.113, 0.001, 4.46], [-2.56, -0.009, 4.476], [-5.112, 3.609, 4.469], [-6.386, 5.425, 5.719], [-2.554, 2.717, 5.733], [-5.116, 6.327, 5.733], [-1.289, 1.809, 5.716], [-7.676, 2.709, 5.742], [-7.666, 6.323, 5.741], [-5.11, 2.699, 5.751], [-6.392, 1.808, 5.741], [-3.846, 5.412, 5.743], [-3.824, 1.799, 5.742], [-2.567, 6.31, 5.759], [-1.283, 5.426, 5.747], [-0.017, 3.631, 7.019], [-7.654, 0.018, 7.015], [-5.115, 0.022, 7.028], [-1.279, 4.535, 7.034], [-3.828, 0.877, 7.034], [-6.395, 0.923, 7.03], [-2.559, 3.638, 7.03], [-3.847, 4.495, 7.038], [-6.394, 4.486, 7.05], [-5.104, 3.586, 7.045], [-1.281, 0.871, 7.048], [-2.57, 7.194, 7.052], [-1.298, 1.971, 8.05], [-6.373, 5.594, 8.042], [-2.533, 2.687, 8.233], [-5.136, 6.298, 8.228], [-3.766, 1.856, 8.241], [-3.901, 5.476, 8.243], [-0.044, 2.706, 8.29], [-7.628, 6.322, 8.287], [-6.413, 1.859, 8.319], [-1.257, 5.478, 8.32], [-5.078, 2.658, 8.344], [-2.59, 6.268, 8.351], [-6.83, 0.373, 9.922], [-0.858, 3.992, 9.92], [-2.977, 0.393, 9.96], [-4.713, 4.015, 9.956], [-6.651, 4.668, 11.133], [-1.036, 1.052, 11.133], [-2.813, 4.636, 11.166], [-4.873, 1.024, 11.166], [-0.933, 5.948, 11.881], [-6.754, 2.336, 11.877], [-4.757, 5.918, 11.924], [-2.928, 2.305, 11.922], [-0.962, 0.921, 13.576], [-6.716, 4.534, 13.576], [-4.811, 0.929, 13.597], [-2.866, 4.543, 13.597], [-0.958, 5.79, 14.389], [-6.717, 2.176, 14.388], [-4.797, 5.784, 14.402], [-2.879, 2.17, 14.401], [-6.713, 6.981, 15.259], [-4.796, 3.377, 15.258], [-2.88, 6.99, 15.258], [-0.962, 3.368, 15.26], [-0.967, 5.798, 16.88], [-6.707, 2.184, 16.881], [-4.796, 5.8, 16.897], [-2.878, 2.187, 16.897], [-0.953, 3.451, 17.752], [-6.72, -0.161, 17.753], [-4.809, 3.466, 17.755], [-2.862, -0.148, 17.755], [-6.737, 4.739, 18.599], [-4.802, 1.115, 18.577], [-2.871, 4.728, 18.577], [-0.939, 1.126, 18.6]]}, "structure_relaxed_in_r2scan": {"lattice_angstrom": [[0.0, 7.227, 0.0], [-7.665, 0.0, 0.0], [-3.822, 2.064, 33.328]], "species": ["Pt", "Pt", "Pt", "Pt", "Si", "Si", "Si", "Si", "Pt", "Pt", "Pt", "Pt", "N", "N", "B", "B", "N", "N", "B", "N", "B", "N", "B", "B", "N", "B", "B", "N", "N", "B", "N", "B", "N", "B", "B", "N", "N", "N", "B", "B", "N", "N", "B", "B", "N", "N", "B", "B", "B", "B", "B", "N", "N", "B", "N", "N", "B", "N", "B", "N", "B", "B", "B", "B", "N", "N", "N", "B", "B", "N", "N", "N", "N", "N", "N", "N", "N", "N", "B", "B", "B", "B", "B", "B", "N", "N", "N", "N", "N", "N", "B", "B", "B", "B", "B", "B", "N", "N", "N", "N", "N", "N", "B", "B", "B", "B", "B", "B", "N", "N", "N", "N", "N", "N", "B", "B", "B", "B", "B", "B", "N", "N", "N", "N", "N", "N", "B", "B", "B", "B", "B", "B", "N", "N", "N", "N", "N", "N", "B", "B", "B", "B", "B", "B", "N", "B", "N", "N", "N", "B", "N", "N", "B", "B", "B", "B", "B", "N", "N", "B", "N", "N", "N", "B", "B", "B", "N", "B", "B", "B", "B", "N", "N", "N", "B", "N", "N", "B", "N", "B", "B", "B", "N", "N", "B", "B", "N", "N", "B", "B", "N", "N", "Pt", "Pt", "Pt", "Pt", "Si", "Si", "Si", "Si", "Pt", "Pt", "Pt", "Pt", "Pt", "Pt", "Pt", "Pt", "Si", "Si", "Si", "Si", "Pt", "Pt", "Pt", "Pt", "Pt", "Pt", "Pt", "Pt", "Si", "Si", "Si", "Si", "Pt", "Pt", "Pt", "Pt"], "cartesian_positions_angstrom": [[-2.91, 5.207, -13.06], [-4.79, 1.59, -13.059], [-1.018, 1.659, -13.052], [-6.676, 5.273, -13.054], [-0.989, 6.447, -12.299], [-6.706, 2.834, -12.296], [-2.903, 2.879, -12.166], [-4.794, 6.494, -12.162], [-0.952, 4.143, -11.39], [-6.746, 0.528, -11.378], [-2.917, 0.5, -11.331], [-4.78, 4.113, -11.334], [-2.581, 6.278, -9.62], [-5.075, 2.672, -9.615], [-1.249, 5.479, -9.59], [-6.406, 1.866, -9.58], [-7.613, 6.301, -9.567], [-0.04, 2.688, -9.562], [-3.785, 1.863, -9.488], [-2.542, 2.645, -9.488], [-3.875, 5.477, -9.485], [-5.119, 6.258, -9.49], [-6.37, 5.568, -9.335], [-1.287, 1.96, -9.333], [-1.28, 4.526, -8.319], [-2.561, -0.027, -8.333], [-5.098, 3.587, -8.327], [-1.269, 0.864, -8.319], [-6.383, 0.906, -8.312], [-7.646, 0.005, -8.32], [-6.389, 4.477, -8.317], [-2.55, 3.629, -8.31], [-3.83, 0.876, -8.311], [-0.016, 3.622, -8.317], [-5.11, 0.016, -8.312], [-3.829, 4.49, -8.309], [-2.555, 6.317, -7.025], [-5.109, 2.703, -7.023], [-1.274, 5.424, -7.03], [-6.388, 1.81, -7.027], [-7.659, 6.324, -7.02], [-0.001, 2.712, -7.016], [-3.829, 1.802, -7.014], [-3.836, 5.418, -7.013], [-5.114, 6.323, -7.007], [-2.544, 2.702, -7.009], [-6.386, 5.424, -6.996], [-1.27, 1.807, -6.998], [-5.116, 3.61, -5.748], [-2.553, -0.004, -5.747], [0.007, 3.61, -5.746], [-6.391, 0.901, -5.747], [-6.388, 4.519, -5.742], [-5.112, -0.002, -5.74], [-3.83, 0.897, -5.741], [-1.27, 4.511, -5.75], [-7.662, -0.005, -5.748], [-3.837, 4.507, -5.747], [-2.554, 3.61, -5.745], [-1.274, 0.898, -5.745], [-6.392, 5.42, -4.463], [-6.39, 1.806, -4.471], [-3.833, 1.808, -4.468], [-1.284, 5.416, -4.472], [-5.113, 2.708, -4.473], [-0.004, 2.71, -4.47], [-2.562, 6.319, -4.471], [-3.836, 5.412, -4.47], [-1.28, 1.806, -4.466], [-0.006, 6.32, -4.471], [-2.554, 2.71, -4.466], [-5.112, 6.316, -4.464], [-1.278, 4.517, -3.194], [-1.278, 0.903, -3.194], [-6.387, 4.517, -3.194], [-6.387, 0.903, -3.194], [-3.832, 4.517, -3.194], [-3.832, 0.903, -3.194], [0.0, 0.0, -3.194], [0.0, 3.613, -3.194], [-5.11, 0.0, -3.194], [-5.11, 3.613, -3.194], [-2.555, 0.0, -3.194], [-2.555, 3.613, -3.194], [0.0, 6.323, -1.916], [0.0, 2.71, -1.916], [-5.11, 6.323, -1.916], [-5.11, 2.71, -1.916], [-2.555, 6.323, -1.916], [-2.555, 2.71, -1.916], [-6.387, 1.807, -1.916], [-6.387, 5.42, -1.916], [-3.832, 1.807, -1.916], [-3.832, 5.42, -1.916], [-1.278, 1.807, -1.916], [-1.278, 5.42, -1.916], [-6.387, 0.903, -0.639], [-6.387, 4.517, -0.639], [-3.832, 0.903, -0.639], [-3.832, 4.517, -0.639], [-1.278, 0.903, -0.639], [-1.278, 4.517, -0.639], [-5.11, 3.613, -0.639], [-5.11, 7.227, -0.639], [-2.555, 3.613, -0.639], [-2.555, 7.227, -0.639], [0.0, 3.613, -0.639], [0.0, 7.227, -0.639], [-5.11, 2.71, 0.639], [-5.11, 6.323, 0.639], [-2.555, 2.71, 0.639], [-2.555, 6.323, 0.639], [-7.665, 2.71, 0.639], [-7.665, 6.323, 0.639], [-3.832, 5.42, 0.639], [-3.832, 1.807, 0.639], [-1.278, 5.42, 0.639], [-1.278, 1.807, 0.639], [-6.387, 5.42, 0.639], [-6.387, 1.807, 0.639], [-3.832, 4.517, 1.916], [-3.832, 0.903, 1.916], [-1.278, 4.517, 1.916], [-1.278, 0.903, 1.916], [-6.387, 4.517, 1.916], [-6.387, 0.903, 1.916], [-2.555, 0.0, 1.916], [-2.555, 3.613, 1.916], [0.0, 0.0, 1.916], [0.0, 3.613, 1.916], [-5.11, 0.0, 1.916], [-5.11, 3.613, 1.916], [-2.555, 6.323, 3.194], [-2.555, 2.71, 3.194], [0.0, 6.323, 3.194], [0.0, 2.71, 3.194], [-5.11, 6.323, 3.194], [-5.11, 2.71, 3.194], [-1.278, 1.807, 3.194], [-1.278, 5.42, 3.194], [-6.387, 1.807, 3.194], [-6.387, 5.42, 3.194], [-3.832, 1.807, 3.194], [-3.832, 5.42, 3.194], [-6.39, 0.906, 4.472], [-2.558, 3.611, 4.468], [-3.835, 4.514, 4.47], [-1.282, 0.9, 4.47], [-6.391, 4.516, 4.472], [-7.67, 3.613, 4.469], [-3.835, 0.901, 4.474], [-1.28, 4.519, 4.471], [-7.666, 0.0, 4.471], [-5.112, -0.002, 4.468], [-2.561, -0.003, 4.472], [-5.11, 3.61, 4.477], [-6.381, 5.427, 5.723], [-2.552, 2.707, 5.732], [-5.112, 6.326, 5.735], [-1.28, 1.81, 5.722], [-7.671, 2.711, 5.744], [-7.662, 6.318, 5.74], [-5.112, 2.697, 5.752], [-6.392, 1.811, 5.751], [-3.841, 5.417, 5.745], [-3.83, 1.807, 5.748], [-2.561, 6.315, 5.75], [-1.282, 5.426, 5.749], [-0.02, 3.626, 7.03], [-7.648, 0.01, 7.023], [-5.112, 0.02, 7.034], [-1.281, 4.532, 7.023], [-3.821, 0.876, 7.033], [-6.387, 0.917, 7.026], [-2.556, 3.634, 7.028], [-3.844, 4.495, 7.037], [-6.389, 4.477, 7.046], [-5.097, 3.58, 7.049], [-1.277, 0.861, 7.045], [-2.566, 7.191, 7.052], [-1.292, 1.959, 8.055], [-6.375, 5.57, 8.06], [-2.525, 2.692, 8.228], [-5.146, 6.304, 8.232], [-3.761, 1.844, 8.255], [-3.907, 5.461, 8.259], [-0.041, 2.694, 8.284], [-7.626, 6.308, 8.282], [-6.414, 1.836, 8.32], [-1.256, 5.452, 8.316], [-5.081, 2.645, 8.342], [-2.588, 6.261, 8.346], [-6.74, 0.361, 9.919], [-0.935, 3.977, 9.916], [-2.915, 0.376, 9.979], [-4.76, 3.987, 9.98], [-6.716, 4.713, 11.113], [-0.96, 1.101, 11.112], [-2.844, 4.667, 11.181], [-4.83, 1.053, 11.182], [-0.969, 5.98, 11.866], [-6.706, 2.366, 11.866], [-4.787, 5.933, 11.909], [-2.888, 2.32, 11.908], [-0.951, 1.009, 13.574], [-6.724, 4.622, 13.574], [-4.799, 0.993, 13.604], [-2.876, 4.607, 13.604], [-0.962, 5.868, 14.381], [-6.713, 2.255, 14.381], [-4.799, 5.852, 14.417], [-2.876, 2.239, 14.417], [-6.715, 7.08, 15.27], [-4.803, 3.463, 15.265], [-2.872, 7.075, 15.264], [-0.961, 3.466, 15.27], [-0.969, 5.916, 16.898], [-6.706, 2.304, 16.898], [-4.792, 5.923, 16.921], [-2.884, 2.309, 16.92], [-0.965, 3.56, 17.763], [-6.712, -0.053, 17.762], [-4.8, 3.578, 17.77], [-2.874, -0.036, 17.77], [-6.735, 4.826, 18.597], [-4.803, 1.228, 18.607], [-2.872, 4.843, 18.608], [-0.941, 1.214, 18.595]]}}, {"contact_face": "(101)", "contact_strains_percent": [5.0, -6.4], "area_angstrom2": 55.4, "formula": "B96N96Pt32Si16", "electron_barrier_eV": 3.2, "hole_barrier_eV": 2.58, "interface_energy_J_per_m2": 3.65, "rough_electron_barriers_at_the_semiconductors_upper_and_lower_faces_from_the_field_in_its_middle_eV": [3.05, 3.36], "k_mesh": [4, 4, 1], "largest_force_eV_per_angstrom": 0.294, "relaxation_settled": true, "thickest_mixed_layer_angstrom": 0.0, "contact_atoms": 48, "contact_atoms_over_3.6_angstrom_from_the_semiconductors": 29, "structure_from_the_learned_potential": {"lattice_angstrom": [[0.0, 7.227, 0.0], [-7.665, 0.0, 0.0], [-2.986, -0.077, 34.552]], "species": ["Pt", "Pt", "Pt", "Pt", "Si", "Si", "Si", "Si", "Pt", "Pt", "Pt", "Pt", "N", "N", "B", "B", "N", "N", "B", "B", "N", "N", "B", "B", "B", "N", "B", "N", "N", "N", "B", "B", "N", "N", "B", "B", "N", "N", "N", "B", "B", "B", "B", "N", "N", "N", "B", "B", "B", "B", "B", "B", "B", "B", "N", "N", "N", "N", "N", "N", "N", "B", "B", "N", "B", "B", "B", "N", "N", "N", "B", "N", "N", "N", "N", "N", "N", "N", "B", "B", "B", "B", "B", "B", "N", "N", "N", "N", "N", "N", "B", "B", "B", "B", "B", "B", "N", "N", "N", "N", "N", "N", "B", "B", "B", "B", "B", "B", "N", "N", "N", "N", "N", "N", "B", "B", "B", "B", "B", "B", "N", "N", "N", "N", "N", "N", "B", "B", "B", "B", "B", "B", "N", "N", "N", "N", "N", "N", "B", "B", "B", "B", "B", "B", "N", "B", "N", "B", "B", "N", "N", "N", "N", "B", "B", "B", "N", "N", "B", "N", "N", "B", "B", "B", "B", "N", "N", "B", "B", "B", "N", "B", "N", "B", "N", "N", "B", "N", "N", "B", "N", "B", "B", "N", "N", "B", "B", "B", "N", "N", "B", "N", "B", "B", "B", "N", "N", "N", "B", "B", "N", "N", "N", "B", "Pt", "Pt", "Pt", "Pt", "Si", "Si", "Si", "Si", "Pt", "Pt", "Pt", "Pt", "Pt", "Pt", "Pt", "Pt", "Si", "Si", "Si", "Si", "Pt", "Pt", "Pt", "Pt", "Pt", "Pt", "Pt", "Pt", "Si", "Si", "Si", "Si", "Pt", "Pt", "Pt", "Pt"], "cartesian_positions_angstrom": [[-2.912, 2.289, -13.191], [-4.729, 5.899, -13.188], [-0.912, 5.932, -13.149], [-6.729, 2.319, -13.147], [-4.854, 1.001, -12.437], [-2.789, 4.614, -12.432], [-1.018, 1.038, -12.411], [-6.626, 4.651, -12.407], [-2.956, 0.378, -11.234], [-4.694, 3.988, -11.222], [-0.829, 3.971, -11.197], [-6.818, 0.359, -11.196], [-5.078, 2.638, -9.604], [-2.586, 6.265, -9.611], [-1.253, 5.458, -9.598], [-6.414, 1.841, -9.595], [-7.622, 6.312, -9.559], [-0.043, 2.693, -9.554], [-3.898, 5.458, -9.52], [-3.764, 1.842, -9.519], [-5.132, 6.292, -9.503], [-2.536, 2.674, -9.506], [-6.366, 5.578, -9.318], [-1.301, 1.964, -9.32], [-5.1, 3.572, -8.312], [-6.386, 4.476, -8.317], [-2.565, 7.19, -8.316], [-1.281, 0.863, -8.318], [-3.841, 4.478, -8.309], [-3.825, 0.869, -8.306], [-5.111, 0.009, -8.295], [-2.552, 3.622, -8.303], [-1.276, 4.528, -8.302], [-6.395, 0.908, -8.297], [-7.659, 0.008, -8.289], [-0.012, 3.624, -8.289], [-5.105, 2.689, -7.024], [-2.564, 6.307, -7.027], [-7.662, 6.322, -7.012], [-3.845, 5.406, -7.016], [-1.279, 5.418, -7.009], [-3.824, 1.795, -7.011], [-6.386, 1.804, -7.008], [-5.119, 6.317, -7.002], [-0.004, 2.707, -7.011], [-2.549, 2.704, -7.006], [-6.387, 5.418, -6.99], [-1.277, 1.8, -6.982], [-2.559, -0.005, -5.743], [-5.108, 3.607, -5.744], [-5.112, -0.003, -5.73], [-0.004, 3.617, -5.731], [-7.662, -0.003, -5.729], [-2.557, 3.614, -5.733], [-1.28, 0.891, -5.741], [-1.28, 4.519, -5.737], [-3.833, 0.898, -5.746], [-3.837, 4.514, -5.746], [-6.387, 4.515, -5.746], [-6.391, 0.9, -5.744], [-2.557, 6.322, -4.472], [-1.277, 5.422, -4.458], [-3.836, 5.42, -4.463], [-7.666, 2.708, -4.466], [-1.278, 1.804, -4.461], [-6.386, 1.804, -4.465], [-3.827, 1.807, -4.464], [-2.55, 2.713, -4.464], [0.002, 6.321, -4.462], [-5.109, 2.708, -4.47], [-6.388, 5.417, -4.457], [-5.117, 6.322, -4.459], [-1.278, 4.517, -3.194], [-1.278, 0.903, -3.194], [-6.387, 4.517, -3.194], [-6.387, 0.903, -3.194], [-3.832, 4.517, -3.194], [-3.832, 0.903, -3.194], [0.0, 0.0, -3.194], [0.0, 3.613, -3.194], [-5.11, 0.0, -3.194], [-5.11, 3.613, -3.194], [-2.555, 0.0, -3.194], [-2.555, 3.613, -3.194], [0.0, 6.323, -1.916], [0.0, 2.71, -1.916], [-5.11, 6.323, -1.916], [-5.11, 2.71, -1.916], [-2.555, 6.323, -1.916], [-2.555, 2.71, -1.916], [-6.387, 1.807, -1.916], [-6.387, 5.42, -1.916], [-3.832, 1.807, -1.916], [-3.832, 5.42, -1.916], [-1.278, 1.807, -1.916], [-1.278, 5.42, -1.916], [-6.387, 0.903, -0.639], [-6.387, 4.517, -0.639], [-3.832, 0.903, -0.639], [-3.832, 4.517, -0.639], [-1.278, 0.903, -0.639], [-1.278, 4.517, -0.639], [-5.11, 3.613, -0.639], [-5.11, 7.227, -0.639], [-2.555, 3.613, -0.639], [-2.555, 7.227, -0.639], [0.0, 3.613, -0.639], [0.0, 7.227, -0.639], [-5.11, 2.71, 0.639], [-5.11, 6.323, 0.639], [-2.555, 2.71, 0.639], [-2.555, 6.323, 0.639], [-7.665, 2.71, 0.639], [-7.665, 6.323, 0.639], [-3.832, 5.42, 0.639], [-3.832, 1.807, 0.639], [-1.278, 5.42, 0.639], [-1.278, 1.807, 0.639], [-6.387, 5.42, 0.639], [-6.387, 1.807, 0.639], [-3.832, 4.517, 1.916], [-3.832, 0.903, 1.916], [-1.278, 4.517, 1.916], [-1.278, 0.903, 1.916], [-6.387, 4.517, 1.916], [-6.387, 0.903, 1.916], [-2.555, 0.0, 1.916], [-2.555, 3.613, 1.916], [0.0, 0.0, 1.916], [0.0, 3.613, 1.916], [-5.11, 0.0, 1.916], [-5.11, 3.613, 1.916], [-2.555, 6.323, 3.194], [-2.555, 2.71, 3.194], [0.0, 6.323, 3.194], [0.0, 2.71, 3.194], [-5.11, 6.323, 3.194], [-5.11, 2.71, 3.194], [-1.278, 1.807, 3.194], [-1.278, 5.42, 3.194], [-6.387, 1.807, 3.194], [-6.387, 5.42, 3.194], [-3.832, 1.807, 3.194], [-3.832, 5.42, 3.194], [-6.386, 4.522, 4.466], [0.003, 3.612, 4.468], [-1.277, 0.905, 4.467], [-5.107, 0.006, 4.458], [-2.555, 0.007, 4.457], [-1.276, 4.52, 4.466], [-3.83, 4.521, 4.473], [-3.832, 0.909, 4.467], [-6.387, 0.906, 4.468], [-5.106, 3.614, 4.463], [-2.553, 3.613, 4.465], [0.002, 0.005, 4.465], [0.003, 2.698, 5.751], [-2.554, 6.328, 5.746], [-6.386, 5.428, 5.735], [-5.109, 2.711, 5.749], [-5.103, 6.332, 5.747], [-6.38, 1.804, 5.738], [-1.276, 1.804, 5.737], [-3.828, 1.81, 5.736], [-1.271, 5.422, 5.733], [-2.55, 2.711, 5.752], [-7.667, 6.331, 5.75], [-3.831, 5.421, 5.74], [-2.55, 0.004, 6.992], [0.006, 3.614, 6.982], [-6.388, 4.515, 7.009], [-5.107, 0.007, 7.001], [-1.27, 4.515, 7.01], [-5.11, 3.611, 7.008], [-3.825, 0.904, 7.029], [-6.382, 0.904, 7.028], [-2.548, 3.614, 7.01], [-3.829, 4.502, 7.021], [-1.281, 0.902, 7.029], [0.006, 0.011, 7.016], [-5.105, 6.296, 8.295], [-3.833, 1.842, 8.303], [-6.389, 5.43, 8.301], [-2.553, 6.295, 8.308], [-5.108, 2.699, 8.306], [-1.265, 5.43, 8.299], [-3.834, 5.387, 8.31], [-1.282, 1.816, 8.307], [-2.554, 2.711, 8.308], [0.004, 2.675, 8.314], [-6.37, 1.797, 8.318], [0.001, 6.339, 8.31], [0.006, 3.782, 9.312], [-2.55, 0.119, 9.352], [-5.082, 0.043, 9.451], [-6.41, 4.478, 9.501], [-3.822, 0.852, 9.527], [-1.242, 4.496, 9.523], [-5.158, 3.669, 9.532], [-2.515, 3.677, 9.566], [-1.311, 0.877, 9.577], [-6.34, 0.874, 9.601], [-3.844, 4.48, 9.608], [0.007, 0.068, 9.597], [-3.993, 5.9, 11.274], [-5.866, 2.336, 11.321], [-1.933, 2.391, 11.344], [-0.1, 5.99, 11.418], [-3.885, 1.115, 11.466], [-5.837, 4.656, 12.252], [-2.043, 4.681, 12.294], [-0.09, 0.997, 12.334], [-2.15, 7.116, 12.994], [-5.744, 7.079, 13.029], [-3.934, 3.362, 13.034], [-0.083, 3.475, 13.089], [-3.942, 1.01, 14.707], [-0.103, 0.963, 14.708], [-2.043, 4.599, 14.712], [-5.814, 4.601, 14.707], [-2.051, 6.951, 15.506], [-5.82, 6.947, 15.512], [-0.095, 3.348, 15.545], [-3.932, 3.307, 15.532], [-2.002, 2.063, 16.401], [-5.864, 2.062, 16.408], [-0.098, 5.697, 16.373], [-3.93, 5.674, 16.408], [-2.01, -0.35, 18.016], [-5.843, -0.348, 18.022], [-0.099, 3.283, 18.029], [-3.925, 3.255, 18.023], [-0.097, 5.683, 18.881], [-3.919, 5.69, 18.894], [-5.847, 2.07, 18.888], [-2.015, 2.073, 18.895], [-0.111, 0.826, 19.684], [-3.924, 0.822, 19.702], [-5.827, 4.444, 19.686], [-2.015, 4.435, 19.707]]}, "structure_relaxed_in_r2scan": {"lattice_angstrom": [[0.0, 7.227, 0.0], [-7.665, 0.0, 0.0], [-2.966, -0.418, 34.537]], "species": ["Pt", "Pt", "Pt", "Pt", "Si", "Si", "Si", "Si", "Pt", "Pt", "Pt", "Pt", "N", "N", "B", "B", "N", "N", "B", "B", "N", "N", "B", "B", "B", "N", "B", "N", "N", "N", "B", "B", "N", "N", "B", "B", "N", "N", "N", "B", "B", "B", "B", "N", "N", "N", "B", "B", "B", "B", "B", "B", "B", "B", "N", "N", "N", "N", "N", "N", "N", "B", "B", "N", "B", "B", "B", "N", "N", "N", "B", "N", "N", "N", "N", "N", "N", "N", "B", "B", "B", "B", "B", "B", "N", "N", "N", "N", "N", "N", "B", "B", "B", "B", "B", "B", "N", "N", "N", "N", "N", "N", "B", "B", "B", "B", "B", "B", "N", "N", "N", "N", "N", "N", "B", "B", "B", "B", "B", "B", "N", "N", "N", "N", "N", "N", "B", "B", "B", "B", "B", "B", "N", "N", "N", "N", "N", "N", "B", "B", "B", "B", "B", "B", "N", "B", "N", "B", "B", "N", "N", "N", "N", "B", "B", "B", "N", "N", "B", "N", "N", "B", "B", "B", "B", "N", "N", "B", "B", "B", "N", "B", "N", "B", "N", "N", "B", "N", "N", "B", "N", "B", "B", "N", "N", "B", "B", "B", "N", "N", "B", "N", "B", "B", "B", "N", "N", "N", "B", "B", "N", "N", "N", "B", "Pt", "Pt", "Pt", "Pt", "Si", "Si", "Si", "Si", "Pt", "Pt", "Pt", "Pt", "Pt", "Pt", "Pt", "Pt", "Si", "Si", "Si", "Si", "Pt", "Pt", "Pt", "Pt", "Pt", "Pt", "Pt", "Pt", "Si", "Si", "Si", "Si", "Pt", "Pt", "Pt", "Pt"], "cartesian_positions_angstrom": [[-2.868, 2.423, -13.136], [-4.798, 6.041, -13.138], [-0.973, 6.052, -13.116], [-6.716, 2.446, -13.111], [-4.819, 1.183, -12.4], [-2.86, 4.787, -12.397], [-0.951, 1.166, -12.353], [-6.727, 4.798, -12.351], [-2.903, 0.388, -11.273], [-4.78, 4.005, -11.276], [-0.95, 3.977, -11.213], [-6.727, 0.361, -11.219], [-5.081, 2.648, -9.622], [-2.587, 6.261, -9.618], [-1.254, 5.453, -9.605], [-6.412, 1.836, -9.607], [-7.622, 6.306, -9.562], [-0.04, 2.694, -9.564], [-3.908, 5.465, -9.54], [-3.759, 1.852, -9.543], [-5.141, 6.309, -9.503], [-2.523, 2.696, -9.505], [-6.369, 5.574, -9.337], [-1.294, 1.962, -9.34], [-5.095, 3.583, -8.336], [-6.384, 4.478, -8.319], [-2.57, 7.198, -8.335], [-1.28, 0.868, -8.32], [-3.845, 4.501, -8.312], [-3.819, 0.891, -8.313], [-5.109, 0.028, -8.312], [-2.556, 3.639, -8.311], [-1.273, 4.532, -8.305], [-6.392, 0.92, -8.304], [-7.653, 0.01, -8.309], [-0.011, 3.623, -8.31], [-5.109, 2.706, -7.029], [-2.558, 6.318, -7.03], [-7.659, 6.325, -7.015], [-3.839, 5.42, -7.023], [-1.277, 5.425, -7.029], [-3.827, 1.807, -7.022], [-6.389, 1.811, -7.026], [-5.113, 6.328, -7.007], [-0.006, 2.71, -7.016], [-2.552, 2.712, -7.006], [-6.383, 5.424, -7.0], [-1.283, 1.81, -6.997], [-2.56, -0.008, -5.749], [-5.107, 3.606, -5.747], [-5.106, -0.004, -5.741], [-0.005, 3.612, -5.745], [-7.66, -0.0, -5.744], [-2.556, 3.611, -5.741], [-1.279, 0.895, -5.746], [-1.279, 4.518, -5.745], [-3.831, 0.899, -5.747], [-3.835, 4.511, -5.749], [-6.386, 4.508, -5.749], [-6.383, 0.902, -5.744], [-2.557, 6.317, -4.468], [-1.276, 5.42, -4.471], [-3.835, 5.416, -4.474], [-7.67, 2.709, -4.467], [-1.28, 1.803, -4.469], [-6.391, 1.807, -4.471], [-3.83, 1.804, -4.472], [-2.553, 2.708, -4.462], [0.005, 6.321, -4.467], [-5.11, 2.703, -4.467], [-6.385, 5.415, -4.471], [-5.112, 6.32, -4.462], [-1.278, 4.517, -3.194], [-1.278, 0.903, -3.194], [-6.387, 4.517, -3.194], [-6.387, 0.903, -3.194], [-3.832, 4.517, -3.194], [-3.832, 0.903, -3.194], [0.0, 0.0, -3.194], [0.0, 3.613, -3.194], [-5.11, 0.0, -3.194], [-5.11, 3.613, -3.194], [-2.555, 0.0, -3.194], [-2.555, 3.613, -3.194], [0.0, 6.323, -1.916], [0.0, 2.71, -1.916], [-5.11, 6.323, -1.916], [-5.11, 2.71, -1.916], [-2.555, 6.323, -1.916], [-2.555, 2.71, -1.916], [-6.387, 1.807, -1.916], [-6.387, 5.42, -1.916], [-3.832, 1.807, -1.916], [-3.832, 5.42, -1.916], [-1.278, 1.807, -1.916], [-1.278, 5.42, -1.916], [-6.387, 0.903, -0.639], [-6.387, 4.517, -0.639], [-3.832, 0.903, -0.639], [-3.832, 4.517, -0.639], [-1.278, 0.903, -0.639], [-1.278, 4.517, -0.639], [-5.11, 3.613, -0.639], [-5.11, 7.227, -0.639], [-2.555, 3.613, -0.639], [-2.555, 7.227, -0.639], [0.0, 3.613, -0.639], [0.0, 7.227, -0.639], [-5.11, 2.71, 0.639], [-5.11, 6.323, 0.639], [-2.555, 2.71, 0.639], [-2.555, 6.323, 0.639], [-7.665, 2.71, 0.639], [-7.665, 6.323, 0.639], [-3.832, 5.42, 0.639], [-3.832, 1.807, 0.639], [-1.278, 5.42, 0.639], [-1.278, 1.807, 0.639], [-6.387, 5.42, 0.639], [-6.387, 1.807, 0.639], [-3.832, 4.517, 1.916], [-3.832, 0.903, 1.916], [-1.278, 4.517, 1.916], [-1.278, 0.903, 1.916], [-6.387, 4.517, 1.916], [-6.387, 0.903, 1.916], [-2.555, 0.0, 1.916], [-2.555, 3.613, 1.916], [0.0, 0.0, 1.916], [0.0, 3.613, 1.916], [-5.11, 0.0, 1.916], [-5.11, 3.613, 1.916], [-2.555, 6.323, 3.194], [-2.555, 2.71, 3.194], [0.0, 6.323, 3.194], [0.0, 2.71, 3.194], [-5.11, 6.323, 3.194], [-5.11, 2.71, 3.194], [-1.278, 1.807, 3.194], [-1.278, 5.42, 3.194], [-6.387, 1.807, 3.194], [-6.387, 5.42, 3.194], [-3.832, 1.807, 3.194], [-3.832, 5.42, 3.194], [-6.389, 4.519, 4.469], [0.0, 3.615, 4.464], [-1.279, 0.906, 4.474], [-5.107, 0.002, 4.468], [-2.555, -0.001, 4.468], [-1.276, 4.519, 4.469], [-3.833, 4.516, 4.472], [-3.83, 0.905, 4.472], [-6.387, 0.902, 4.473], [-5.112, 3.616, 4.466], [-2.554, 3.617, 4.466], [-0.002, 0.002, 4.469], [0.002, 2.708, 5.743], [-2.558, 6.32, 5.747], [-6.39, 5.421, 5.746], [-5.114, 2.712, 5.744], [-5.109, 6.322, 5.743], [-6.386, 1.802, 5.752], [-1.278, 1.808, 5.75], [-3.837, 1.809, 5.748], [-1.276, 5.419, 5.747], [-2.556, 2.709, 5.741], [-7.667, 6.326, 5.745], [-3.836, 5.416, 5.752], [-2.557, 0.004, 7.004], [-0.001, 3.619, 6.996], [-6.391, 4.514, 7.004], [-5.112, -0.002, 7.015], [-1.278, 4.518, 7.012], [-5.112, 3.616, 7.021], [-3.834, 0.903, 7.025], [-6.386, 0.896, 7.027], [-2.555, 3.614, 7.023], [-3.831, 4.512, 7.03], [-1.281, 0.898, 7.02], [0.001, -0.001, 7.037], [-5.107, 6.302, 8.307], [-3.832, 1.843, 8.304], [-6.391, 5.431, 8.311], [-2.559, 6.3, 8.31], [-5.112, 2.695, 8.311], [-1.266, 5.435, 8.314], [-3.841, 5.391, 8.335], [-1.289, 1.805, 8.315], [-2.554, 2.71, 8.314], [-0.0, 2.671, 8.317], [-6.374, 1.788, 8.327], [0.003, 6.332, 8.326], [0.002, 3.775, 9.336], [-2.555, 0.105, 9.391], [-5.09, 0.032, 9.485], [-6.411, 4.472, 9.491], [-3.828, 0.853, 9.532], [-1.248, 4.492, 9.512], [-5.16, 3.67, 9.539], [-2.517, 3.679, 9.568], [-1.318, 0.889, 9.589], [-6.351, 0.871, 9.604], [-3.845, 4.482, 9.612], [-0.006, 0.063, 9.617], [-3.981, 5.944, 11.282], [-5.915, 2.37, 11.322], [-1.889, 2.41, 11.334], [-0.116, 5.987, 11.444], [-3.89, 1.226, 11.45], [-5.841, 4.721, 12.236], [-2.038, 4.725, 12.278], [-0.087, 0.987, 12.335], [-2.173, 7.17, 13.0], [-5.723, 7.128, 13.038], [-3.928, 3.398, 12.996], [-0.081, 3.502, 13.086], [-3.94, 1.045, 14.746], [-0.103, 1.028, 14.701], [-2.051, 4.649, 14.697], [-5.799, 4.64, 14.695], [-2.038, 6.999, 15.516], [-5.828, 6.994, 15.518], [-0.106, 3.405, 15.547], [-3.925, 3.354, 15.532], [-1.998, 2.105, 16.404], [-5.872, 2.126, 16.395], [-0.097, 5.741, 16.348], [-3.926, 5.715, 16.406], [-2.011, -0.383, 18.028], [-5.844, -0.376, 18.025], [-0.109, 3.235, 18.046], [-3.928, 3.236, 18.03], [-0.1, 5.6, 18.867], [-3.93, 5.61, 18.909], [-5.841, 1.991, 18.884], [-2.019, 1.999, 18.91], [-0.097, 0.728, 19.709], [-3.921, 0.734, 19.72], [-5.847, 4.342, 19.708], [-2.024, 4.352, 19.729]]}}], "notes_on_the_results": {"notes": ["the learned potential has this contact's own cell up to 4% from r²SCAN's, so its choice of cells, and the strain energy that the interface energy rests on, are less sure"]}, "run_times": ["structure search with the learned potential PET-MAD, 2 runs (228 to 240 atoms): 1,476 to 1,675 s each on 16 vCPUs (AMD EPYC).", "r²SCAN relaxation in our DFT code, 2 runs (228 to 240 atoms): 294 to 539 s each on 16 vCPUs (Intel Xeon).", "r²SCAN single point in our DFT code (228 atoms): 981 s on 16 vCPUs (Intel Xeon).", "r²SCAN single point in our DFT code (240 atoms): 164 s on 16 vCPUs (Intel Xeon)."]}